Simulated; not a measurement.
{"formula": "Ag2NiCr3Se8", "space_group": "R-3m", "property": "magnetic ground state among collinear orders", "method": {"name": "r²SCAN", "program": "dft", "known_error": "On metals of V to Ni other than oxides and halides in our tests, it told rightly whether a magnet has a net moment or is an antiferromagnet in 82 of 96, made strong magnets' net moments 14% too large on average, and gave moments to 13 of 22 that have no magnetic order. Its competing phases and elements may have used one too. Put on one zero, their energies agreed within 0.13 meV per atom in nine of ten, but about one magnetic run in fifty ended in another state."}, "notes": ["The moments are spins alone, and a site's is that within a sphere whose radius is about 0.4 of its atom's shortest bond.", "A label such as Se1 counts that element's sites, in the structure's order.", "The polarisation is averaged over about 0.1 eV.", "Moments that are too large can reverse the polarisation's sign, as they do in iron.", "In our tests r²SCAN made most magnetic metals' net moments too large, a few by over half. A weak moment can be several times too large, and even a large one may not be real.", "Without a U, r²SCAN can turn an insulating sulfide or selenide with moments into a metal, as r²SCAN did GaV₄S₈ in our tests, though most such metals had no gap in HSE06 either."], "caution": "Some of these results are doubtful; see the notes after them.", "values": {"magnetic_order": "ferromagnetic", "kind_of_order_is_decided_in_this_method": false, "net_moment_μB_per_formula_unit": 8.37, "magnetisation_T": 0.33, "site_moments_μB": {"Ag": -0.06, "Ni": 0.42, "Cr": 2.86, "Se1": -0.14, "Se2": -0.13}, "spin_polarisation_at_fermi_level_percent": 52, "list_of_orders": [{"order": "parallel spins", "energy_meV_per_magnetic_atom": 0}, {"order": "spins opposed in none of the Cr–Cr pairs at 3.73 Å, none at 6.46 Å and all at 6.55 Å (no moment on Ni)", "energy_meV_per_magnetic_atom": 1.8}, {"order": "spins opposed in 1/3 of the Cr–Cr pairs at 3.73 Å, 2/3 at 6.46 Å and 1/6 at 6.55 Å (0.2 μB on only half of the Ni)", "energy_meV_per_magnetic_atom": 20}, {"order": "spins opposed in 1/3 of the Cr–Cr pairs at 3.73 Å, 2/3 at 6.46 Å and 1/3 at 6.55 Å (0.1 μB on Ni)", "energy_meV_per_magnetic_atom": 21}]}, "structure": {"cell": {"a": 7.458, "c": 18.546}, "sites": [["Ag", "6c", 0, 0, 0.3737], ["Ni", "3a", 0, 0, 0], ["Cr", "9d", 0.5, 0, 0.5], ["Se", "6c", 0, 0, 0.2365], ["Se", "18h", 0.1456, 0.8544, 0.0853]], "relaxed_in": "r²SCAN", "starting_structure": "a calculated one, made by putting other elements into a structure from the Materials Project or the Crystallography Open Database and relaxing it with the learned potential PET-OMat"}, "ground_state": {"method": "r²SCAN", "program": "dft", "energy_above_hull_meV_per_atom": 15}, "notes_on_the_results": {"notes": ["By their coarse meshes of k-points, the list's energies can be several meV off.", "The magnetic order is undecided, since the lowest states are too close to rank with confidence. One of them has opposed spins and no net moment, and the values are for another.", "No state is clearly lower than this one, of those found from 14 collinear starts. The list's distances and energies, per Ni or Cr atom, are from rougher runs with fewer k-points, on the structure relaxed from parallel spins. With the two compared states relaxed and with the full k-points, the best other state lies 0.1 meV per Ni or Cr atom lower. That is so slight that parallel spins are shown by convention. The list leaves out further states, from +37 up."]}}